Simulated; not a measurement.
{"formula": "CaIrF6", "space_group": "R-3", "property": "Mössbauer parameters", "of": {"nucleus": "193Ir"}, "method": {"name": "r²SCAN", "program": "dft", "known_error": "These runs use the DFT code's usual PAW data, as the ground state did."}, "notes": ["The hyperfine field rests on the calculated magnetic order, leaves out its orbital and dipolar parts, which can be as large, and isn't given as a value. It has hardly been tested at this nucleus, and may be several times off.", "Spin–orbit coupling is left out, which can move the gradients at and beside Ir. In our tests it moved some heavy elements' by next to nothing, and Bi's in Bi₂Se₃ by over half.", "The gradients are those of the magnetic state, whose order, uneven filling of the orbitals or slight distortion can give a site a gradient or an asymmetry that the structure's symmetry forbids.", "The gradient at Ir depends on how its open d shell is filled, which spin–orbit coupling, left out here, can change. In our tests on four salts of Fe with nearly degenerate d orbitals, the splittings were mostly 1.6 to 3 times too large.", "The remaining notes are on the crystal's structure and ground state.", "The magnetic orders were compared without spin–orbit coupling, which is strong on Ir, and can change which is lowest.", "r²SCAN can choose the wrong magnetic order, or give one to a crystal that really has none."], "caution": "The crystal's structure or ground state is in some doubt; see the notes after the results.", "structure": {"cell": {"a": 5.291, "c": 14.807}, "sites": [["Ca", "3a", 0, 0, 0], ["Ir", "3b", 0, 0, 0.5], ["F", "18f", -0.042, 0.3238, 0.9107]], "relaxed_in": "r²SCAN", "starting_structure": "a calculated one from the Open Quantum Materials Database"}, "values": {"sites": {"Ir": {"isomer_shift_mm_per_s": -1.76, "quadrupole_splitting_mm_per_s": 7.1, "Vzz_1e21_V_per_m2": 46.0, "asymmetry": 0, "Vzz_axis": "along c", "contact_hyperfine_field_T": null}}}, "ground_state": {"method": "r²SCAN", "program": "dft", "energy_above_hull_meV_per_atom": 0, "magnetic_order": "ferromagnetic", "kind_of_order_is_decided_in_this_method": false}, "notes_on_the_results": {"notes": ["The parameters are for atoms at rest. Velocities are for the γ ray of 73 keV. The splitting has the sign of eQVzz, for the ground level's tabulated quadrupole moment Q of +751 mb (Stone, IAEA, INDC(NDS)-0833, 2021).", "At Ir the calculation gives a contact hyperfine field of −48.0 T, counted as positive along the crystal's net spin moment.", "By Löwdin's projections in the DFT code, Ir's d orbitals hold 6.69 electrons, and dxy + dx²−y² − (dxz + dyz)/2 − dz² is +0.62, with z along the axis of Vzz. These counts move charge from anions to cations, so they compare only between sites with like neighbours, and to about 0.03 electron. A positive imbalance makes Vzz more positive, but uneven p orbitals, which aren't counted, often outweigh it.", "The isomer shift is against Ir metal, from the density at the nucleus by a straight line that is fitted to the measured shifts of 7 sites. So few sites make the known error itself unsure, and five of them are complex ions, which we calculated in salts of our own choice.", "The remaining notes are on the crystal's structure and ground state.", "The magnetic order is undecided, since the lowest states are too close to rank with confidence.", "The gap depends on the order: in r²SCAN and on the same k-points, another state, with opposed spins and no net moment, has a gap that is 0.09 eV wider.", "Without a U, the gap in r²SCAN of a compound with moments on an open d shell can be several times too narrow.", "We don't give the band gap with spin–orbit coupling, which is in doubt."]}, "run_times": {"this_property": ["r²SCAN single point with electric field gradients (8 atoms, 400 k-points, spin-polarised): 52 s on 4 vCPUs (Intel Xeon).", "r²SCAN single point (8 atoms, 400 k-points, spin-polarised): 32 s on 4 vCPUs (AMD EPYC).", "Together these used 5.6 vCPU-minutes."]}}